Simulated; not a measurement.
{"formula": "Hf4CN2", "space_group": "C2/m", "property": "orbital make-up of the electronic states", "method": {"name": "r²SCAN, with Löwdin's projections of the states", "program": "our DFT code", "known_error": "In our tests on 61 crystals, our DFT code and VASP agreed within 0.05 eV on a centre and 1 point on a share nine times in ten, but another choice of orbitals often changes a share by 10 to 60% of itself, and typically moves a centre by 0.1 eV, or by 0.3 for an early metal's d and 0.7 for a metal's p."}, "notes": ["Our DFT code projects the states on free atoms' orbitals, made orthogonal by Löwdin's method, and our own script averages over energy, so counts and shares are approximate.", "A shell's centre is the mean energy of the middle 80% of its filled states, over all its element's atoms, and its marks are the means around their 10% and 90% points. Its count includes its share of the bonds, so a formally empty shell has one too.", "What a shell has below the lowest energy that is counted, as in the 2s bands of N, O and F, is left out, so its count can be short.", "Energies are from the Fermi level, and states are counted down to −12 eV. A shell may have gaps between its marks, so its centre is a mean and needn't be a level. Weight in a distant band can pull a mark far out, and the centre too.", "Densities of states are of both spins, and are converged to about 5%, except beside narrow peaks and in dips. Those at the Fermi level are averaged over about 0.1 eV, so beside a steep edge they take in its tail.", "The rest of the states lies in shells that aren't named, such as most elements' outer s, or in no orbital, as between the atoms. Most metals' empty p shells aren't projected on, so their neighbours' counts and shares take in part of that weight.", "These states are calculated without spin–orbit coupling, which would split Hf 5d."], "structure": {"cell": {"a": 11.953, "b": 3.223, "c": 5.524, "beta": 116.8}, "sites": [["Hf", "4i", 0.1284, 0, 0.4552], ["Hf", "4i", 0.3734, 0, 0.0306], ["C", "2a", 0, 0, 0], ["N", "4i", 0.2609, 0, 0.2636]], "relaxed_in": "r²SCAN", "starting_structure": "a calculated one from the Alexandria database"}, "values": {"filled_shells": {"Hf 5d": {"electrons_per_atom": 2.7, "centre_eV": -3.34, "lower_mark_eV": -7.1, "upper_mark_eV": -0.7}, "C 2p": {"electrons_per_atom": 3.3, "centre_eV": -3.62, "lower_mark_eV": -5.8, "upper_mark_eV": -2.0}, "N 2p": {"electrons_per_atom": 4.1, "centre_eV": -5.47, "lower_mark_eV": -6.8, "upper_mark_eV": -3.4}}, "states_at_the_fermi_level_per_eV_per_atom": 0.25, "mean_states_per_eV_per_atom_in_ranges_from_the_fermi_level": {"−1.5 to 0 eV": 0.34, "−0.3 to 0 eV": 0.22, "0 to 0.3 eV": 0.31, "0 to 1.5 eV": 0.38}, "shares_at_the_fermi_level_percent": {"Hf 5d": 78, "N 2p": 8, "C 2p": 6, "the rest": 8}, "states_at_the_fermi_level_per_eV_per_atom_of_its_element": {"Hf 5d": 0.34, "C 2p": 0.11, "N 2p": 0.072}}, "ground_state": {"method": "r²SCAN", "program": "our DFT code", "energy_above_hull_meV_per_atom": 102, "magnetic_order": "none"}, "notes_on_the_results": {"notes": ["Within 1.5 eV of the Fermi level the density of states, per eV and atom and averaged over about 0.1 eV, is highest (0.69) at the lower end of that range. Within 1.5 eV of the Fermi level it is lowest (0.20) at −0.30 eV."]}, "run_times": {"this_property": ["Our DFT code, r²SCAN single point with density of states (7 atoms, 1,008 k-points, 5,733-point k-mesh for the density of states): 47 s on 16 vCPUs (AMD EPYC)."]}}